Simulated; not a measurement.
{"formula": "C9H11NO5", "space_group": "P2_1", "property": "spin–orbit splittings at the band edges", "method": {"name": "r²SCAN with spin–orbit coupling", "program": "dft", "known_error": "In our tests on 11 semiconductors with no atom heavier than tellurium, r²SCAN's split-off energies were typically 5% under the measured ones (in Carrier and Wei, arXiv:cond-mat/0403409), while its gaps are usually too narrow, and its spin splittings have had only one test against measurement (Sakano et al., arXiv:1205.3005)."}, "notes": ["The bands, and so the gap, were made self-consistent with spin–orbit coupling, with no atom moved.", "Coordinates of k are in the reciprocal axes of the conventional cell.", "The remaining notes are on the crystal's structure and ground state.", "In a crystal of molecules, the gap in r²SCAN+rVV10 was typically 35 to 45% narrower than by G₀W₀ in our tests."], "values": {"r²SCAN_gap_without_the_coupling_eV": 4.71, "r²SCAN_gap_with_the_coupling_eV": 4.71, "valence_top_at": "zone-boundary point k = (0.5, 0, −0.5)", "conduction_bottom_at": "zone-boundary point k = (0, 0, 0.5)", "valence_spin_splitting_meV": 0, "valence_spin_splitting_coefficient_α_eV_Å": "under 0.05", "conduction_spin_splitting_meV": 0, "conduction_spin_splitting_coefficient_α_eV_Å": "under 0.05"}, "structure": {"cell": {"a": 8.132, "b": 6.168, "c": 9.223, "beta": 108.49}, "sites": [["C", "2a", 0.02, 0, 0.1683], ["C", "2a", 0.0319, 0.7889, 0.2546], ["C", "2a", 0.1032, 0.2761, 0.5579], ["C", "2a", 0.1427, 0.6222, 0.8829], ["C", "2a", 0.1665, 0.7885, 0.4147], ["C", "2a", 0.2921, 0.3, 0.8211], ["C", "2a", 0.3007, 0.5439, 0.8472], ["C", "2a", 0.4394, 0.4052, 0.3052], ["C", "2a", 0.4444, 0.2149, 0.775], ["H", "2a", 0.0575, 0.6596, 0.1837], ["H", "2a", 0.1419, 0.0845, 0.185], ["H", "2a", 0.1358, 0.7956, 0.9019], ["H", "2a", 0.2412, 0.6395, 0.4372], ["H", "2a", 0.25, 0.9302, 0.4359], ["H", "2a", 0.2968, 0.2161, 0.9273], ["H", "2a", 0.306, 0.6263, 0.7442], ["H", "2a", 0.3104, 0.448, 0.2308], ["H", "2a", 0.4184, 0.5868, 0.9394], ["H", "2a", 0.4576, 0.46, 0.4214], ["H", "2a", 0.4593, 0.2309, 0.3037], ["O", "2a", 0.0667, 0.7959, 0.5203], ["O", "2a", 0.0892, 0.4896, 0.9889], ["O", "2a", 0.2154, 0.2844, 0.4965], ["O", "2a", 0.4297, 0.0019, 0.7496], ["O", "2a", 0.4325, 0.8235, 0.2273], ["N", "2a", 0.127, 0.2439, 0.7091]], "relaxed_in": "r²SCAN+rVV10", "starting_structure": "a measured one from the Crystallography Open Database"}, "ground_state": {"method": "r²SCAN+rVV10", "program": "dft", "energy_above_hull_meV_per_atom": 261, "magnetic_order": "none"}, "notes_on_the_results": {"notes": ["Without the coupling, neither edge is a threefold level that lies clear of the other bands, so no split-off energy is given.", "Spins at the valence edge: the band's two branches lie within 1 meV of each other. Near the zone-boundary point k = (0.5, 0, −0.5) they have no splitting that is linear in k, or one with a coefficient under 0.05 eV Å.", "Spins at the conduction edge: the band's two branches lie within 1 meV of each other. Near the zone-boundary point k = (0, 0, 0.5) they have no splitting that is linear in k, or one with a coefficient under 0.05 eV Å."]}, "run_times": {"this_property": ["r²SCAN single point, 2 runs (52 atoms): 6 s (24 k-points) and 17 s (96 k-points) on 16 vCPUs (AMD EPYC).", "r²SCAN single point with band energies, 3 runs (52 atoms, 24 k-points): from 16 s (bands at 20 k-points) to 17 s (bands at 23 k-points) on 16 vCPUs (AMD EPYC), summing to 50 s.", "r²SCAN+SOC single point with band energies (52 atoms, 24 k-points, with a search for the band edges over many further k-points): 79 s on 16 vCPUs (AMD EPYC).", "Together these used 41 vCPU-minutes."]}}